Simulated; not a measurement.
{"formula": "Bi4(P2Se6)3", "space_group": "P-1", "property": "point defect", "of": {"defect": "S on Se's site", "site": ["Se", "2i", 0.1725, 0.7771, 0.3009]}, "method": {"name": "r²SCAN+rVV10 supercell at one k-point, searched from several starting structures in PBEsol, corrected for its size, and set against HSE06's band edges", "program": "VASP 6.6.1, with our DFT code for the band edges and the permittivity, and pydefect 0.10.1 for the correction", "known_error": "This sort of defect wasn't checked systematically, but donors' levels deeper than 0.1 eV were 0.4 eV from measured ones on average, and anion vacancies' 0.6 eV, and localised holes were up to 0.8 eV too deep; formation energies were 0.5 eV off for Schottky and Frenkel pairs, nearly all in halides, and a like calculation of neutral oxygen vacancies was 0.8 eV off."}, "notes": ["The remaining notes are on the crystal's structure and ground state.", "Without spin–orbit coupling, the gap in r²SCAN+rVV10 of a compound of Pb, Bi or Po can be far wider than the real one, as it is in PbTe and Bi₂Te₃.", "With spin–orbit coupling a gap in r²SCAN+rVV10 is usually too narrow, so it needn't be nearer the real one than the gap without."], "caution": "Some of these results are doubtful; see the notes after them.", "structure": {"cell": {"a": 6.796, "b": 12.261, "c": 17.899, "alpha": 93.81, "beta": 90.43, "gamma": 91.58}, "sites": [["Bi", "2i", 0.0211, 0.1001, 0.1128], ["Bi", "2i", 0.0664, 0.4673, 0.8108], ["Bi", "2i", 0.4317, 0.9721, 0.3103], ["Bi", "2i", 0.4704, 0.6053, 0.6158], ["P", "2i", 0.0525, 0.1647, 0.7716], ["P", "2i", 0.0611, 0.4894, 0.4423], ["P", "2i", 0.0732, 0.8248, 0.113], ["P", "2i", 0.4278, 0.4131, 0.1512], ["P", "2i", 0.4308, 0.0792, 0.4872], ["P", "2i", 0.4523, 0.7468, 0.8197], ["Se", "2i", 0.1168, 0.9888, 0.7494], ["Se", "2i", 0.1203, 0.3179, 0.4193], ["Se", "2i", 0.1432, 0.6553, 0.0835], ["Se", "2i", 0.155, 0.3782, 0.0861], ["Se", "2i", 0.1593, 0.4362, 0.6271], ["Se", "2i", 0.1725, 0.7771, 0.3009], ["Se", "2i", 0.1651, 0.0294, 0.4216], ["Se", "2i", 0.1677, 0.1043, 0.9519], ["Se", "2i", 0.1986, 0.7008, 0.7463], ["Se", "2i", 0.3009, 0.1887, 0.244], ["Se", "2i", 0.3144, 0.2706, 0.779], ["Se", "2i", 0.3273, 0.9396, 0.114], ["Se", "2i", 0.3344, 0.5949, 0.446], ["Se", "2i", 0.3514, 0.8501, 0.5869], ["Se", "2i", 0.3552, 0.5102, 0.9203], ["Se", "2i", 0.3643, 0.1668, 0.5938], ["Se", "2i", 0.3753, 0.5095, 0.258], ["Se", "2i", 0.3886, 0.8322, 0.9267]], "relaxed_in": "r²SCAN+rVV10", "starting_structure": "a measured one from the Crystallography Open Database"}, "values": {"host_band_gap_eV": 2.04, "stable_charges": [1, 0], "transition_levels": [{"charges": "+1/0", "above_valence_band_eV": 0.07, "below_conduction_band_eV": 1.98}], "formation_energy_with_fermi_level_at_valence_band_top_eV": {"+1": -0.1, "0": -0.03}, "formation_energy_with_fermi_level_in_mid_gap_eV": -0.03, "growth_for_these_energies": {"favours_the_defect": "most", "chemical_potentials_from_elements_at_0_K_eV": {"S": -0.2, "Se": 0.0}, "in_equilibrium_with": ["solid Bi₄(P₂S₆)₃ (structure by analogy)"]}, "unpaired_electrons": {"+1": 1, "0": 0}}, "ground_state": {"method": "r²SCAN+rVV10", "program": "our DFT code", "energy_above_hull_meV_per_atom": 0, "magnetic_order": "none"}, "notes_on_the_results": {"notes": ["Charges from +2 to −2 were calculated, in a supercell of 112 atoms whose images lie 13.6 Å apart. There, at one mean-value k-point, away from Γ, VASP relaxed 16 defect structures with PBEsol, and then, with r²SCAN+rVV10, the best at each charge that the defect held. A relaxation stops, often at its first step in the second functional, once it is predicted to gain under 4 meV more in the first or 8 meV in the second, and that gain is counted. One that runs out of steps may have up to 50 meV left. The size correction (after Kumagai and Oba) uses a static permittivity of 22 to 40 by axis. Of three sites it is on the one that is lowest at a charge of 0, by 0.01 and 0.04 eV in PBEsol. Its other charges were started only there, and on another site its levels may differ. Of the 18 sites that Se has, only three were calculated.", "Aligned by the mean electrostatic potential, HSE06's valence-band top lies 0.26 eV below r²SCAN+rVV10's, and its conduction-band bottom 0.15 eV above r²SCAN+rVV10's, whose gap is 1.63 eV with the supercell's settings. These values leave out spin–orbit coupling, which narrows the ground state's gap by 0.39 eV. Unless it is said below, a deep level stays put while those edges move, so its depth changes by that edge's shift.", "At the level (+1/0) the hole is localised on a pair of Se that were 3.77 Å apart. Its energy is taken from the orbital that it empties, in the distorted cell with that orbital filled, since r²SCAN would spread it out, and moves with the valence-band top from r²SCAN to HSE06. In our tests holes that spread this far over their neighbours came out 0.2 to 0.3 eV too deep in a cell of the usual size.", "At a charge of 0, it has 1 P at 2.00 Å, where Se had 1 P at 2.16 Å. At a charge of +1 the defect has the localised hole. It is shared by two Se, which close from 3.77 to 3.39 Å and hold 29% and 27% of its orbital.", "These further numbers aren't settled. The distortion that traps the hole costs 0.33 eV, so that its light would peak at 1.64 eV.", "With the Fermi level less than 0.10 eV above the valence-band top its energy is below zero, so it would form until it had pushed the Fermi level back. When neutral it costs about nothing, so it mixes freely with the host.", "At a charge of +1 the hole is no deeper than so loose a carrier can come out too deep, so it may not be localised at all. The level (+1/0) lies so near the valence-band top that the charge +1 may not be stable. An electron that might trap itself beside it wasn't sought. Only the nearest neighbours are listed, so longer bonds may be left out.", "Another form of this crystal is 1 meV per atom lower, so this one may be unstable to a distortion that this supercell can't hold.", "The remaining notes are on the crystal's structure and ground state.", "The ground state's band edges weren't searched for again with spin–orbit coupling, so its gap with that may be too wide."]}, "run_times": {"this_property": ["Our DFT code, r²SCAN single point, 2 runs (56 atoms): 22 s (6 k-points) and 65 s (30 k-points) on 16 vCPUs (AMD EPYC).", "Our DFT code, r²SCAN single point with band energies, 4 runs (56 atoms): from 45 s (18 k-points, bands at 4 k-points) to 2.5 min (6 k-points, bands at 70 k-points) on 16 vCPUs (AMD EPYC), summing to 6.3 min.", "Our DFT code, HSE06 single point with band energies (56 atoms, 4 k-points, bands at 3 k-points): 31 min on 32 vCPUs (AMD EPYC).", "Our DFT code, r²SCAN DFPT Γ-point phonons, permittivity and Born charges with their ground state (56 atoms, 12 k-points, further k-points of its own for the field's response): 33 min on 16 vCPUs (AMD EPYC).", "pydefect, finite-size charge corrections, 21 runs: 2 to 9 s each on 4 vCPUs, summing to 68 s.", "Its runs, timed or not, include those on the perfect crystal, and any on an element, but not those behind its hull of competing phases."]}}